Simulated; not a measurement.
{"formula": "C7H12O10PbS", "space_group": "P-1", "property": "spin–orbit splittings at the band edges", "method": {"name": "r²SCAN with spin–orbit coupling", "program": "dft", "known_error": "In our tests on 11 semiconductors with no atom heavier than tellurium, r²SCAN's split-off energies were typically 5% under the measured ones (in Carrier and Wei, arXiv:cond-mat/0403409), while its gaps are usually too narrow, and its spin splittings have had only one test against measurement (Sakano et al., arXiv:1205.3005)."}, "notes": ["The bands, and so the gap, were made self-consistent with spin–orbit coupling, with no atom moved.", "The crystal has an inversion, which with time reversal keeps every level twofold, so no band's spins are split.", "Coordinates of k are in the reciprocal axes of the conventional cell.", "The remaining notes are on the crystal's structure and ground state.", "The gap in r²SCAN+rVV10 is typically 20 to 30% too narrow, by our tests."], "structure": {"cell": {"a": 7.397, "b": 8.999, "c": 9.753, "alpha": 69.82, "beta": 76.94, "gamma": 78.94}, "sites": [["Pb", "2i", 0.2366, 0.1358, 0.4494], ["H", "2i", 0.0557, 0.5968, 0.7227], ["H", "2i", 0.0268, 0.2761, 0.9852], ["H", "2i", 0.0969, 0.8108, 0.7634], ["H", "2i", 0.0439, 0.5034, 0.3369], ["H", "2i", 0.2068, 0.4844, 0.1268], ["H", "2i", 0.2296, 0.202, 0.7744], ["H", "2i", 0.2651, 0.5916, 0.8767], ["H", "2i", 0.347, 0.6654, 0.7035], ["H", "2i", 0.3879, 0.4062, 0.0567], ["H", "2i", 0.399, 0.4503, 0.4027], ["H", "2i", 0.4145, 0.7495, 0.0713], ["H", "2i", 0.4924, 0.3147, 0.5257], ["C", "2i", 0.1013, 0.0529, 0.1471], ["C", "2i", 0.1108, 0.1604, 0.0032], ["C", "2i", 0.2144, 0.9048, 0.1701], ["C", "2i", 0.2245, 0.1185, 0.8856], ["C", "2i", 0.3296, 0.8643, 0.0515], ["C", "2i", 0.3339, 0.9698, 0.9079], ["C", "2i", 0.4586, 0.9274, 0.7816], ["O", "2i", 0.0093, 0.9135, 0.7354], ["O", "2i", 0.0318, 0.6854, 0.3731], ["O", "2i", 0.0663, 0.4171, 0.2932], ["O", "2i", 0.1839, 0.8441, 0.4579], ["O", "2i", 0.2311, 0.6515, 0.7762], ["O", "2i", 0.3072, 0.5074, 0.0397], ["O", "2i", 0.3732, 0.6515, 0.344], ["O", "2i", 0.4212, 0.1954, 0.1939], ["O", "2i", 0.4418, 0.3349, 0.4358], ["O", "2i", 0.4486, 0.0174, 0.6496], ["S", "2i", 0.1997, 0.7624, 0.3485]], "relaxed_in": "r²SCAN+rVV10", "starting_structure": "a measured one from the Crystallography Open Database"}, "values": {"r²SCAN_gap_without_the_coupling_eV": 3.57, "r²SCAN_gap_with_the_coupling_eV": 3.53, "valence_top_at": "zone-boundary point k = (0.5, 0.5, 0)", "conduction_bottom_at": "zone-boundary point k = (0, 0.5, 0)", "valence_spin_splitting_meV": 0, "valence_spin_splitting_coefficient_α_eV_Å": 0, "conduction_spin_splitting_meV": 0, "conduction_spin_splitting_coefficient_α_eV_Å": 0}, "ground_state": {"method": "r²SCAN+rVV10", "program": "dft", "energy_above_hull_meV_per_atom": 105, "magnetic_order": "none"}, "notes_on_the_results": {"notes": ["Without the coupling, neither edge is a threefold level that lies clear of the other bands, so no split-off energy is given."]}, "run_times": {"this_property": ["r²SCAN single point, 2 runs (62 atoms): 10 s (18 k-points) and 30 s (75 k-points) on 16 vCPUs (AMD EPYC).", "r²SCAN single point with band energies, 2 runs (62 atoms, 18 k-points): 18 s (bands at 29 k-points) and 29 s (bands at 78 k-points) on 16 vCPUs (AMD EPYC).", "r²SCAN+SOC single point with band energies (62 atoms, 18 k-points, with a search for the band edges over many further k-points): 37 s on 16 vCPUs (AMD EPYC).", "Together these used 33 vCPU-minutes."]}}